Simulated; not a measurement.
{"formula": "LiLaPu2N4", "space_group": "Cmcm", "property": "altermagnetism and spin splitting", "method": {"name": "r²SCAN", "program": "The DFT code and BoltzTraP2 26.3.1", "known_error": "Its classing of a given order agreed with a second analysis for all 137 antiferromagnets in our tests, and r²SCAN overstated the largest splitting by 40% in the one metal that we set against photoemission (Yang et al., arXiv:2405.12575)."}, "notes": ["The remaining notes are on the crystal's structure and ground state.", "A partly filled 5f shell has several states in r²SCAN, and a calculation can end in one that is up to 0.1 eV per atom above the lowest, with another gap and another ranking of the magnetic orders. In our tests, r²SCAN's volumes for metals with moments on plutonium ran from 6% too small to 10% too large.", "The moments on plutonium are the spins alone, without the orbital moment, which opposes the spin and is usually as large or larger. The real moments on plutonium, and their order, may be quite different, and in many such metals they vanish.", "DFT can miss strong correlation in the 5f bands of plutonium, so the real states at the Fermi level may be quite different.", "r²SCAN can give a metal moments that are too large, or that the real one lacks, and can choose the wrong order."], "caution": "The crystal's structure or ground state is in some doubt; see the notes after the results.", "values": {"is_altermagnet": true, "largest_spin_moment_within_a_sphere_μB": 3.62, "wave_type": "d", "mean_splitting_in_the_top_1_eV_of_filled_states_eV": 0.005, "mean_splitting_in_the_bottom_1_eV_of_empty_states_eV": 0.008, "largest_splitting_in_those_filled_states_eV": 0.039, "largest_spin_polarisation_of_a_current_percent": null, "is_clearly_below_other_sorts_of_order": false, "best_other_order_less_best_altermagnet_meV_per_magnetic_atom": 2.7}, "structure": {"cell": {"a": 3.523, "b": 11.356, "c": 11.372}, "sites": [["Li", "4c", 0, 0.1657, 0.25], ["La", "4c", 0, 0.8964, 0.25], ["Pu", "8f", 0, 0.3685, 0.5577], ["N", "4a", 0, 0, 0], ["N", "4c", 0, 0.5612, 0.25], ["N", "8f", 0, 0.266, 0.1106]], "relaxed_in": "r²SCAN", "starting_structure": "a calculated one from the Alexandria database"}, "ground_state": {"method": "r²SCAN", "program": "dft", "energy_above_hull_meV_per_atom": 0, "magnetic_order": "antiferromagnetic"}, "notes_on_the_results": {"notes": ["In the calculated order, spins are parallel out to 3.52 Å, and opposed in all of the Pu–Pu pairs at 4.37 Å and in none at 4.80 Å. The real crystal's pattern can be another.", "It is an altermagnet, of d-wave type. No translation or inversion takes one spin's atoms to the other's, but a twofold rotation does. So the two spins' bands are split, with a sign that changes across two surfaces through Γ. Of the orders that were searched, the best that isn't an altermagnet lies 12 meV per Pu higher. That compares the best order of each sort on the structure and k-points of the search's rougher runs, and so leaves out what each gains by relaxing. An order that alternates from cell to cell is no altermagnet. For each of the 5 distinct ways to double the cell, the one that is most like this order was also run, with no atom moved from this order's own relaxed structure. The lowest of those, which alternates across the (001) planes, lies within 4 meV per Pu of it, which is too close to rank. The energy that is given for the best other order counts the lowest of the doubled cells too.", "The splittings leave out spin–orbit coupling, and are between each band and the same band of the other spin at its k-point. A mean splitting is over a mesh of 1,009 k-points that is skewed to keep off the planes where symmetry allows no splitting. The largest splitting found in the top 1 eV of the filled states is 0.039 eV, between −0.96 and −0.93 eV from the Fermi level, at a point near k = (0.41, 0.78, 0.25). Bands are paired in order of energy, which understates a splitting where they cross. By BoltzTraP2, at 300 K and with one relaxation time for both spins, a current is polarised by 2% at most, which is less than the k-mesh resolves. The k-mesh may not resolve this, with under 0.05 states per eV per atom at the Fermi level. The figure isn't given as a value. Here k is in the reciprocal axes of the conventional cell.", "The remaining notes are on the crystal's structure and ground state.", "The ground state's bands, in r²SCAN, touch or overlap only slightly, and that functional can close a real gap.", "Spin–orbit coupling takes the ground state's density of states at the Fermi level from 0.04 to 0.15 per eV per atom."]}, "run_times": {"this_property": ["r²SCAN single point with band energies (16 atoms, 450 k-points, bands at 504 k-points, spin-polarised): 5.6 min on 16 vCPUs (Intel Xeon).", "BoltzTraP2, band interpolation and Boltzmann transport for one spin (16 atoms, 6 bands, 242 irreducible k-points): 3 s on 16 vCPUs (Intel Xeon).", "r²SCAN single point, 6 runs (spin-polarised): from 47 s (16 atoms, 192 k-points) to 11 min (32 atoms, 96 k-points) on 16 vCPUs, summing to 30 min.", "Together these used 9.4 vCPU-hours."]}}